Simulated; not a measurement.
{"formula": "Mn2CuZn6", "space_group": "P6/mmm", "property": "altermagnetism and spin splitting", "method": {"name": "r²SCAN", "program": "dft", "known_error": "Its classing of a given order agreed with a second analysis for all 137 antiferromagnets in our tests, so it is as sure as the calculated order and structure."}, "notes": ["These values belong to the calculated collinear order, which may well not be the real one, and another order would have others.", "The remaining notes are on the crystal's structure and ground state.", "r²SCAN can give a metal moments that are too large, or that the real one lacks, and can choose the wrong order."], "caution": "The crystal's structure or ground state is in some doubt; see the notes after the results.", "structure": {"cell": {"a": 7.309, "c": 2.699}, "sites": [["Mn", "2c", "1/3", "2/3", 0], ["Cu", "1a", 0, 0, 0], ["Zn", "6k", 0.3313, 0, 0.5]], "relaxed_in": "r²SCAN", "starting_structure": "a calculated one from the Alexandria database"}, "values": {"is_altermagnet": false, "largest_spin_moment_within_a_sphere_μB": 3.8}, "ground_state": {"method": "r²SCAN", "program": "dft", "energy_above_hull_meV_per_atom": 41, "magnetic_order": "antiferromagnetic"}, "notes_on_the_results": {"notes": ["In the calculated order, spins are parallel out to 2.70 Å, and opposed in 2/3 of the Mn–Mn pairs at 4.22 Å and in 2/3 at 5.01 Å. The real crystal's pattern can be another.", "It isn't an altermagnet, since a translation takes one spin's atoms to the other's, which makes the two spins' bands the same at every k-point. None of the orders that were searched is one.", "The remaining notes are on the crystal's structure and ground state.", "In its magnetic order, a distortion strains the crystal by up to 0.2%, which is averaged out in the structure that is given."]}}